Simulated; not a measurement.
{"material": "amorphous Ge₀.₆Zr₀.₄O₂ on monolayer WS₂", "family": "amorphous insulators on monolayer channels", "design": {"channel": "WS2", "host": "Ge", "guest": "Zr", "share": 0.4, "nitrogen": 0}, "what": "one periodic stack of amorphous Ge₀.₆Zr₀.₄O₂ and monolayer WS₂, with two interfaces", "formula": "W12Zr16Ge24H8O84S24", "method": "A stack is periodic, with one perfect trigonal prismatic sheet of 12 formula units between the two faces of a film of the insulator. The film was melted and quenched alone by the learned potential PET-MAD, with every mass set to 25 u, and four hydrogens on each face, which extra anions balance (two H₂O in an oxide). Restraints kept it within 21 Å, the anions apart, and each hydrogen on an anion near its face. That potential, with D3's dispersion, laid the sheet on the film and set the stack's height. Then r²SCAN+rVV10 relaxed its atoms for up to about eight steps at Γ, and r²SCAN at one other k-point lined up the sheet and the film's middle by the potentials at their atoms. The insulator's edges are medians over 6 cells of the glass alone, which PET-MAD quenched and r²SCAN relaxed. They are from PBE0 with 1/ε∞ of exact exchange, in one snapshot of PET-MAD's zero-point and 300 K vibrations. The sheet is cut from the 2H crystal, as r²SCAN+rVV10 relaxes that. Its edges are the free sheet's in HSE06, each moved as spin–orbit coupling moves r²SCAN's. The code is our DFT code, but for the crystal, the spin–orbit shifts and the glass's ε∞, which are VASP's.", "check_against_measurements": {"summary": "This method failed its check, against 20 barriers for holes by photoemission on MoS₂ and WS₂ of one or more layers. A change of insulator was 1.31 eV off (root mean square), where 0.5 was allowed and predicting no change gives 1.28. The values were 1.0 eV off, and the worst, one each of TiO₂ and ZnO, 2.5 eV. Three changes of channel on silica were 0.95 eV off, against 0.57. Six conduction edges by internal photoemission were from 0.4 eV too low to 1.4 eV too high. These figures are from before hydrogen was tethered to the anions in the melt. The channel's gap, which the barrier for electrons subtracts, is unchecked, as are the density, the permittivity and the bonds.", "properties": {}}, "caveats": ["The barriers rest on the dipoles of the film's faces, which the potential and the assumed amount of hydrogen set, and the standard errors leave that out. The potential feels no long-range field, and nothing keeps a film unpolarised. So a stack's barriers are for the film's middle, between faces whose own can differ by 2 eV. An insulator that is grown on a sheet may meet it quite differently, and its screening of the sheet's gap isn't included.", "A stack has a gap if r²SCAN gives it over 0.3 eV at its one k-point. The others are averaged in, and the mean is unsound if they are the majority.", "By our own rule, a cell is partly crystallised if its cations' strongest Bragg peak is over half a perfect crystal's. Glassy ones have 0.15 to 0.4 of it, and some lie between.", "The hybrid's gaps of these glasses can miss those of real films by about 2 eV either way. Silica's is 9.9 eV against a measured 8.9 (Afanas'ev and Stesmans, 2000).", "The quick quench leaves defects in some films, such as molecules of water, or silicon with under four anions."], "this_stack": {"electron_barrier_ev": 1.174, "hole_barrier_ev": 3.073, "r2scan_gap_at_one_k_point_ev": 2.467}, "mean_of_all_stacks": {"electron_barrier_ev": 1.035, "hole_barrier_ev": 3.21, "percent_with_a_gap": 93.75}, "partly_crystallised": false, "strongest_bragg_peak_of_the_cations": 0.205, "closest_pair_across_without_hydrogen": {"atoms": "S–O", "angstrom": 2.94}, "hydrogens_on_no_anion": 0, "oxygens_with_two_or_more_hydrogens": 1, "quench_ps": 15.3, "structure_from_learned_potential": {"lattice_angstrom": [[10.97, 0.0, 0.0], [-5.485, 9.5, 0.0], [0.0, 0.0, 27.05]], "sites_fractional": [["W", 0.1657, 0.6718, 0.0614], ["S", 0.832, 0.3379, 0.0042], ["S", 0.8332, 0.338, 0.1198], ["W", 0.3325, 0.0046, 0.062], ["S", 0.998, 0.6719, 0.0043], ["S", 0.9996, 0.6711, 0.1199], ["W", 0.1652, 0.1711, 0.0616], ["S", 0.833, 0.838, 0.006], ["S", 0.8329, 0.8391, 0.1206], ["W", 0.3323, 0.5054, 0.0617], ["S", 0.9984, 0.1706, 0.004], ["S", 0.9993, 0.172, 0.1192], ["W", 0.499, 0.8381, 0.0621], ["S", 0.1658, 0.5044, 0.0036], ["S", 0.1655, 0.5061, 0.1187], ["W", 0.4996, 0.3382, 0.0621], ["S", 0.1652, 0.0041, 0.0044], ["S", 0.1665, 0.0063, 0.1199], ["W", 0.6657, 0.6713, 0.0628], ["S", 0.3332, 0.3386, 0.0043], ["S", 0.3314, 0.3378, 0.1188], ["W", 0.8322, 0.0051, 0.0624], ["S", 0.5005, 0.6719, 0.0046], ["S", 0.4978, 0.6708, 0.12], ["W", 0.6656, 0.1712, 0.0621], ["S", 0.3332, 0.8388, 0.0039], ["S", 0.3317, 0.8378, 0.1196], ["W", 0.8322, 0.5045, 0.0622], ["S", 0.499, 0.1715, 0.0043], ["S", 0.4987, 0.1716, 0.1199], ["W", 0.9996, 0.8381, 0.0628], ["S", 0.6658, 0.5057, 0.0047], ["S", 0.6653, 0.5044, 0.1201], ["W", 0.999, 0.3382, 0.0616], ["S", 0.6662, 0.0046, 0.0044], ["S", 0.6658, 0.005, 0.12], ["O", 0.9417, 0.6051, 0.2649], ["O", 0.7122, 0.7246, 0.6993], ["O", 0.5839, 0.1828, 0.3282], ["Ge", 0.5321, 0.0777, 0.6612], ["O", 0.4995, 0.5767, 0.5864], ["Ge", 0.166, 0.1539, 0.8414], ["O", 0.0965, 0.7237, 0.5277], ["O", 0.636, 0.8512, 0.5629], ["O", 0.1753, 0.3286, 0.4096], ["Ge", 0.3728, 0.0744, 0.7937], ["O", 0.8356, 0.4327, 0.353], ["O", 0.2805, 0.4983, 0.8448], ["O", 0.599, 0.8547, 0.4592], ["O", 0.5038, 0.2098, 0.6349], ["O", 0.4769, 0.2596, 0.7705], ["O", 0.2713, 0.0722, 0.8443], ["Ge", 0.9672, 0.4956, 0.3067], ["O", 0.6877, 0.7414, 0.3793], ["Zr", 0.8891, 0.4312, 0.434], ["Zr", 0.7889, 0.0712, 0.5883], ["Ge", 0.0515, 0.2792, 0.2572], ["Zr", 0.539, 0.4233, 0.6221], ["Ge", 0.7104, 0.3101, 0.5452], ["O", 0.113, 0.5997, 0.3432], ["Zr", 0.1684, 0.3134, 0.5846], ["O", 0.2057, 0.2552, 0.8957], ["O", 0.086, 0.4727, 0.5714], ["Zr", 0.3931, 0.4119, 0.7579], ["O", 0.4963, 0.4351, 0.3928], ["O", 0.9758, 0.2177, 0.6171], ["Zr", 0.3902, 0.0778, 0.4799], ["Zr", 0.9733, 0.4135, 0.6378], ["O", 0.6078, 0.382, 0.5587], ["O", 0.5557, 0.5833, 0.7865], ["O", 0.3346, 0.6813, 0.5301], ["Ge", 0.8434, 0.6722, 0.2926], ["O", 0.9367, 0.8241, 0.534], ["O", 0.3934, 0.5801, 0.4476], ["O", 0.9404, 0.7489, 0.3488], ["O", 0.6259, 0.0051, 0.6372], ["O", 0.2594, 0.9532, 0.7515], ["Zr", 0.2918, 0.0838, 0.6076], ["O", 0.5151, 0.067, 0.4242], ["O", 0.082, 0.5765, 0.7921], ["Ge", 0.8172, 0.9118, 0.8491], ["O", 0.7778, 0.3874, 0.7856], ["O", 0.5906, 0.8566, 0.7567], ["O", 0.797, 0.8076, 0.9004], ["O", 0.3323, 0.7781, 0.4049], ["O", 0.4387, 0.4077, 0.2259], ["O", 0.388, 0.255, 0.3267], ["Ge", 0.9455, 0.4073, 0.7728], ["O", 0.8471, 0.9244, 0.6188], ["Ge", 0.9844, 0.9197, 0.5878], ["O", 0.6855, 0.4041, 0.4268], ["O", 0.1054, 0.5026, 0.4675], ["O", 0.9339, 0.9949, 0.3506], ["O", 0.2277, 0.3633, 0.5155], ["Ge", 0.3085, 0.0907, 0.2975], ["O", 0.6149, 0.1522, 0.718], ["O", 0.1803, 0.6601, 0.6854], ["O", 0.9338, 0.8664, 0.4445], ["O", 0.6721, 0.9406, 0.8538], ["O", 0.5697, 0.9191, 0.3497], ["O", 0.3295, 0.0198, 0.5481], ["O", 0.8497, 0.8158, 0.2625], ["Ge", 0.2246, 0.4376, 0.4598], ["O", 0.7264, 0.6247, 0.6239], ["Zr", 0.3081, 0.3883, 0.353], ["O", 0.6121, 0.5809, 0.4895], ["O", 0.9351, 0.0969, 0.2493], ["O", 0.361, 0.7732, 0.8206], ["Ge", 0.2937, 0.5919, 0.6823], ["O", 0.3322, 0.2892, 0.6058], ["Ge", 0.6667, 0.7451, 0.758], ["Ge", 0.1533, 0.6042, 0.5259], ["O", 0.5141, 0.0524, 0.8127], ["Ge", 0.029, 0.7996, 0.4821], ["O", 0.1605, 0.3562, 0.206], ["Zr", 0.1546, 0.8233, 0.6954], ["Zr", 0.501, 0.7365, 0.3899], ["O", 0.2966, 0.5434, 0.7467], ["O", 0.983, 0.0636, 0.8491], ["Zr", 0.5177, 0.691, 0.5152], ["Zr", 0.6185, 0.373, 0.3509], ["O", 0.1545, 0.2864, 0.3057], ["Ge", 0.9645, 0.9855, 0.2875], ["O", 0.8302, 0.2307, 0.4237], ["Zr", 0.6265, 0.7492, 0.628], ["O", 0.0004, 0.6622, 0.4354], ["O", 0.9804, 0.3086, 0.8156], ["O", 0.431, 0.425, 0.69], ["O", 0.1926, 0.4382, 0.6497], ["O", 0.9163, 0.5556, 0.6398], ["O", 0.9538, 0.7234, 0.7169], ["Ge", 0.5528, 0.4336, 0.4545], ["Ge", 0.8203, 0.6167, 0.6762], ["O", 0.6029, 0.1453, 0.5129], ["O", 0.8436, 0.417, 0.5047], ["Ge", 0.8671, 0.8363, 0.3857], ["O", 0.1351, 0.0097, 0.2787], ["Ge", 0.5375, 0.9053, 0.8105], ["Zr", 0.7016, 0.0694, 0.4649], ["O", 0.1999, 0.9233, 0.4515], ["O", 0.1141, 0.0949, 0.5748], ["O", 0.7814, 0.2703, 0.5973], ["O", 0.8356, 0.1092, 0.5185], ["O", 0.459, 0.7181, 0.6672], ["O", 0.9412, 0.3672, 0.7111], ["O", 0.6749, 0.526, 0.3], ["Zr", 0.1665, 0.7715, 0.3854], ["Ge", 0.6462, 0.3138, 0.7411], ["O", 0.6786, 0.4415, 0.6954], ["Ge", 0.2498, 0.6004, 0.8027], ["O", 0.3907, 0.5859, 0.3402], ["O", 0.0978, 0.9023, 0.633], ["O", 0.3478, 0.9602, 0.6573], ["O", 0.4189, 0.2665, 0.4738], ["O", 0.9529, 0.3609, 0.269], ["O", 0.4011, 0.1038, 0.2428], ["O", 0.316, 0.9666, 0.3411], ["O", 0.8193, 0.8335, 0.7937], ["Ge", 0.5003, 0.0247, 0.3606], ["O", 0.2163, 0.2425, 0.7855], ["H", 0.4964, 0.1299, 0.2521], ["H", 0.5169, 0.4648, 0.2478], ["H", 0.2567, 0.381, 0.2149], ["H", 0.4387, 0.3199, 0.2228], ["H", 0.9431, 0.2102, 0.8084], ["H", 0.1955, 0.4161, 0.8564], ["H", 0.3052, 0.3071, 0.9025], ["H", 0.886, 0.8205, 0.9118]]}, "structure_after_r2scan": {"lattice_angstrom": [[10.97, 0.0, 0.0], [-5.485, 9.5, 0.0], [0.0, 0.0, 27.05]], "sites_fractional": [["W", 0.1805, 0.7063, 0.0597], ["S", 0.847, 0.3729, 0.0021], ["S", 0.8473, 0.3725, 0.1181], ["W", 0.3471, 0.0395, 0.0602], ["S", 0.0132, 0.7063, 0.0021], ["S", 0.0142, 0.706, 0.1182], ["W", 0.1795, 0.2054, 0.0603], ["S", 0.8477, 0.8728, 0.0028], ["S", 0.8469, 0.8729, 0.1183], ["W", 0.347, 0.5399, 0.0599], ["S", 0.0133, 0.2057, 0.0019], ["S", 0.0118, 0.2047, 0.1177], ["W", 0.5136, 0.8726, 0.0599], ["S", 0.1804, 0.5393, 0.0017], ["S", 0.1804, 0.5404, 0.1177], ["W", 0.5143, 0.3727, 0.0602], ["S", 0.1802, 0.0393, 0.0022], ["S", 0.1805, 0.0395, 0.1185], ["W", 0.6802, 0.7058, 0.0603], ["S", 0.3473, 0.3723, 0.0024], ["S", 0.347, 0.3728, 0.1179], ["W", 0.8465, 0.0392, 0.06], ["S", 0.5142, 0.7062, 0.0019], ["S", 0.5134, 0.706, 0.1181], ["W", 0.6804, 0.2059, 0.06], ["S", 0.3473, 0.8733, 0.0019], ["S", 0.3468, 0.8725, 0.118], ["W", 0.8471, 0.5394, 0.0602], ["S", 0.5136, 0.206, 0.002], ["S", 0.5141, 0.206, 0.1181], ["W", 0.014, 0.8729, 0.0605], ["S", 0.6806, 0.5395, 0.0022], ["S", 0.6805, 0.5393, 0.1184], ["W", 0.0139, 0.3727, 0.06], ["S", 0.6801, 0.0392, 0.0018], ["S", 0.6801, 0.0392, 0.1181], ["O", 0.9445, 0.5904, 0.265], ["O", 0.7161, 0.7952, 0.6968], ["O", 0.5861, 0.1698, 0.3274], ["Ge", 0.5246, 0.0658, 0.6638], ["O", 0.504, 0.5677, 0.5868], ["Ge", 0.1505, 0.1536, 0.8435], ["O", 0.0995, 0.7112, 0.5259], ["O", 0.625, 0.8434, 0.5634], ["O", 0.1833, 0.3199, 0.405], ["Ge", 0.3607, 0.0767, 0.7994], ["O", 0.8336, 0.4235, 0.3537], ["O", 0.3297, 0.5004, 0.8356], ["O", 0.5961, 0.8414, 0.46], ["O", 0.4987, 0.1991, 0.6365], ["O", 0.4775, 0.2594, 0.7754], ["O", 0.2618, 0.0784, 0.8499], ["Ge", 0.9645, 0.479, 0.3074], ["O", 0.6908, 0.7308, 0.3802], ["Zr", 0.8859, 0.4202, 0.4333], ["Zr", 0.7796, 0.0569, 0.5866], ["Ge", 0.0427, 0.2633, 0.2565], ["Zr", 0.5325, 0.4144, 0.6252], ["Ge", 0.7064, 0.3025, 0.5444], ["O", 0.1108, 0.5811, 0.3441], ["Zr", 0.1653, 0.3034, 0.5823], ["O", 0.2047, 0.2856, 0.8904], ["O", 0.0767, 0.4506, 0.5681], ["Zr", 0.3987, 0.4145, 0.7621], ["O", 0.497, 0.4292, 0.389], ["O", 0.973, 0.2036, 0.6154], ["Zr", 0.3882, 0.0723, 0.4788], ["Zr", 0.9659, 0.3896, 0.6358], ["O", 0.6101, 0.3781, 0.5623], ["O", 0.5746, 0.5945, 0.7778], ["O", 0.3288, 0.6593, 0.5307], ["Ge", 0.8474, 0.6606, 0.2918], ["O", 0.9399, 0.8109, 0.5331], ["O", 0.3947, 0.5662, 0.4482], ["O", 0.9426, 0.7371, 0.3482], ["O", 0.6222, 0.9993, 0.6383], ["O", 0.2488, 0.9629, 0.7545], ["Zr", 0.2895, 0.0762, 0.6076], ["O", 0.5112, 0.0556, 0.4237], ["O", 0.0714, 0.5229, 0.8038], ["Ge", 0.803, 0.9101, 0.8525], ["O", 0.7769, 0.3648, 0.7889], ["O", 0.5482, 0.8428, 0.7622], ["O", 0.7624, 0.7716, 0.8931], ["O", 0.3336, 0.7637, 0.4051], ["O", 0.4135, 0.4305, 0.2564], ["O", 0.3826, 0.2306, 0.3296], ["Ge", 0.9376, 0.3718, 0.7736], ["O", 0.8441, 0.9154, 0.6127], ["Ge", 0.9847, 0.9119, 0.5856], ["O", 0.6817, 0.3933, 0.4254], ["O", 0.1039, 0.4869, 0.465], ["O", 0.9336, 0.9829, 0.3484], ["O", 0.2226, 0.3458, 0.5128], ["Ge", 0.3067, 0.0713, 0.2971], ["O", 0.598, 0.1325, 0.7224], ["O", 0.1821, 0.6686, 0.698], ["O", 0.9384, 0.8569, 0.4432], ["O", 0.653, 0.933, 0.8597], ["O", 0.5759, 0.91, 0.3527], ["O", 0.3325, 0.0173, 0.5477], ["O", 0.8503, 0.8024, 0.2618], ["Ge", 0.2245, 0.4226, 0.4567], ["O", 0.7157, 0.6138, 0.6365], ["Zr", 0.3096, 0.377, 0.3461], ["O", 0.614, 0.5723, 0.4886], ["O", 0.9361, 0.0814, 0.245], ["O", 0.3353, 0.757, 0.8283], ["Ge", 0.2825, 0.5896, 0.6841], ["O", 0.3256, 0.2812, 0.6083], ["Ge", 0.6597, 0.7678, 0.7559], ["Ge", 0.1487, 0.5859, 0.524], ["O", 0.4915, 0.0424, 0.8205], ["Ge", 0.0306, 0.7874, 0.4807], ["O", 0.1494, 0.365, 0.2077], ["Zr", 0.151, 0.8279, 0.6993], ["Zr", 0.5023, 0.7227, 0.39], ["O", 0.2941, 0.5367, 0.7464], ["O", 0.9786, 0.0414, 0.8647], ["Zr", 0.5158, 0.6786, 0.5158], ["Zr", 0.6175, 0.36, 0.3494], ["O", 0.1452, 0.2601, 0.3037], ["Ge", 0.9663, 0.9742, 0.2854], ["O", 0.8272, 0.2198, 0.4231], ["Zr", 0.6211, 0.7454, 0.63], ["O", 1.0, 0.6491, 0.4347], ["O", 0.9408, 0.2288, 0.8013], ["O", 0.4316, 0.4181, 0.6932], ["O", 0.1823, 0.438, 0.6493], ["O", 0.9241, 0.5461, 0.6341], ["O", 0.9435, 0.711, 0.7163], ["Ge", 0.5508, 0.4287, 0.4512], ["Ge", 0.8289, 0.588, 0.6752], ["O", 0.6005, 0.1392, 0.5112], ["O", 0.8406, 0.4089, 0.5042], ["Ge", 0.8707, 0.8271, 0.3845], ["O", 0.1336, 0.9894, 0.2781], ["Ge", 0.5133, 0.8947, 0.8187], ["Zr", 0.6963, 0.0568, 0.4631], ["O", 0.2015, 0.911, 0.4509], ["O", 0.1153, 0.0862, 0.5715], ["O", 0.7762, 0.2568, 0.5955], ["O", 0.8288, 0.0977, 0.5172], ["O", 0.4423, 0.7093, 0.6623], ["O", 0.9361, 0.3626, 0.7097], ["O", 0.6779, 0.515, 0.299], ["Zr", 0.1685, 0.756, 0.3849], ["Ge", 0.6418, 0.2979, 0.7456], ["O", 0.6839, 0.422, 0.6977], ["Ge", 0.2522, 0.5858, 0.8052], ["O", 0.3891, 0.578, 0.3396], ["O", 0.0945, 0.8976, 0.6332], ["O", 0.3398, 0.9503, 0.6588], ["O", 0.4185, 0.2616, 0.4716], ["O", 0.9358, 0.3315, 0.2745], ["O", 0.3992, 0.09, 0.2422], ["O", 0.3173, 0.9476, 0.34], ["O", 0.8123, 0.8738, 0.7907], ["Ge", 0.5018, 0.0128, 0.3601], ["O", 0.2106, 0.2376, 0.7868], ["H", 0.4954, 0.1163, 0.2503], ["H", 0.5094, 0.5064, 0.2619], ["H", 0.2473, 0.4091, 0.2181], ["H", 0.4258, 0.3565, 0.2421], ["H", 0.9329, 0.1622, 0.7762], ["H", 0.2773, 0.4273, 0.8619], ["H", 0.2584, 0.2759, 0.917], ["H", 0.8457, 0.7798, 0.9085]]}, "definitions": "The barrier for holes is the channel's valence edge less the insulator's, and that for electrons is the insulator's conduction edge less the channel's. By our own rule, the glass's valence edge passes over one filled level for every 20 anions, which in oxides usually puts it 0.2 to 0.7 eV under the highest, and with nitrogen can put it further. Its conduction edge passes over up to as many empty levels that are spread over fewer than ten atoms.", "run_times": ["r²SCAN and HSE06 on the channel in our DFT code, 2 runs (3 to 12 atoms): 22 to 28 s each on 16 vCPUs (AMD EPYC, Intel Xeon).", "melt, quench and vibrations of the glass with PET-MAD, 6 runs (105 atoms): 1,312 to 3,438 s each on 4 vCPUs (AMD EPYC, Intel Xeon).", "r²SCAN relaxation of the glass in our DFT code, 6 runs (105 atoms): 125 to 722 s each on 16 vCPUs (AMD EPYC, Intel Xeon).", "levels of the glass in our DFT code, once with HSE06 and twice with dielectric-dependent PBE0, 6 runs (105 atoms): 249 to 643 s each on 16 vCPUs (AMD EPYC, Intel Xeon).", "melt and quench of the film with PET-MAD, 16 runs (132 atoms): 806 to 3,617 s each on 4 vCPUs (AMD EPYC, Intel Xeon).", "relaxation of the sheet on the film with PET-MAD and D3, 16 runs (168 atoms): 382 to 946 s each on 4 vCPUs (AMD EPYC, Intel Xeon).", "r²SCAN+rVV10 relaxation of the stack in our DFT code, 16 runs (168 atoms): 64 to 128 s each on 16 vCPUs (AMD EPYC, Intel Xeon)."]}